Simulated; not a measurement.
{"formula": "ScPt2Si2", "space_group": "P4/nmm", "property": "electric field gradients and quadrupole couplings", "method": {"name": "r²SCAN", "program": "dft", "known_error": "These runs use's own PAW data, which differ from the ground state's."}, "notes": ["The gradients are for atoms at rest. Vzz is the tensor's principal value of largest size. A coupling is the size of eQVzz/h, for the isotope's tabulated quadrupole moment Q (Stone, IAEA, INDC(NDS)-0833, 2021). A site's number counts its element's sites in the structure's order.", "Spin–orbit coupling is left out, which can move the gradients at and beside Pt. In our tests it moved some heavy elements' by next to nothing, and Bi's in Bi₂Se₃ by over half."], "caution": "Some of these results are doubtful; see the notes after them.", "values": {"sites": {"Sc": {"Vzz_1e21_V_per_m2": 2.26, "asymmetry": 0.0, "isotope": "45Sc", "quadrupole_coupling_size_MHz": 12.0, "highest_NQR_line_MHz": 2.58}, "Pt1": {"Vzz_1e21_V_per_m2": -10.4, "asymmetry": 0.0, "Vzz_axis": "along c"}, "Pt2": {"Vzz_1e21_V_per_m2": -13.1, "asymmetry": 0.0, "Vzz_axis": "along c (towards a neighbouring Si)"}, "Si1": {"Vzz_1e21_V_per_m2": -1.88, "asymmetry": 0.0}, "Si2": {"Vzz_1e21_V_per_m2": -1.95, "asymmetry": 0.0}}}, "structure": {"origin_choice": 2, "cell": {"a": 3.913, "c": 10.544}, "sites": [["Sc", "2c", 0.25, 0.25, 0.2349], ["Pt", "2a", 0.75, 0.25, 0], ["Pt", "2c", 0.25, 0.25, 0.6361], ["Si", "2b", 0.75, 0.25, 0.5], ["Si", "2c", 0.25, 0.25, 0.8569]], "relaxed_in": "r²SCAN", "starting_structure": "a calculated one from the Alexandria database"}, "ground_state": {"method": "r²SCAN", "program": "dft", "energy_above_hull_meV_per_atom": 30, "magnetic_order": "none"}, "notes_on_the_results": {"notes": ["By Löwdin's projections in the DFT code, Pt1's d orbitals hold 8.95 electrons, and dxy + dx²−y² − (dxz + dyz)/2 − dz² is −0.03, with z along the axis of Vzz; Pt2's d orbitals hold 8.96 electrons, and dxy + dx²−y² − (dxz + dyz)/2 − dz² is +0.03, with z along the axis of Vzz. These counts move charge from anions to cations, so they compare only between sites with like neighbours, and to about 0.03 electron. A positive imbalance makes Vzz more positive, but uneven p orbitals, which aren't counted, often outweigh it.", "The gradient at Pt1 and Pt2 is what is left of large parts that cancel.", "At Sc, Si1 and Si2, a coarser mesh of k-points may change the gradient by up to a quarter, or by 0.04 × 10²¹ V/m² where it is small.", "We haven't compared a gradient at Pt1 and Pt2 with measurement, so the known error doesn't cover it."]}, "run_times": {"this_property": ["r²SCAN single point with electric field gradients (10 atoms, 2,420 k-points): 41 s on 4 vCPUs (Intel Xeon).", "r²SCAN single point with electric field gradients on a coarser k-mesh as a check (10 atoms, 1,152 k-points): 33 s on 4 vCPUs (Intel Xeon).", "r²SCAN single point (10 atoms, 588 k-points): 20 s on 4 vCPUs (AMD EPYC).", "Together these used 6.3 vCPU-minutes."]}}